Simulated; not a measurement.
{"material": "amorphous SiO₂/largely crystalline HfO₂ with an oxide layer of 75% La and 25% Hg", "family": "dipole layers between amorphous silica and largely crystalline hafnia", "design": {"dopant": "La", "codopant": "Hg", "share": 25}, "added_cations_1e14_per_cm2": {"Hg": 1.81, "La": 5.44}, "method": "Learned potentials made this structure. NEP89 quenched the two films, and PET-MAD relaxed them, and then, with every mass set to 25 u, melted the middle of the stack at 5000 K, held it at 3200 K for 4.5 ps, cooled it to 1400 K in 9 ps and then to 100 K, and relaxed it. r²SCAN at 500 eV (PAW, Γ point, dipole correction) then relaxed it for up to 12 steps, towards 0.12 eV/Å. Atoms tagged 0 stayed where the potentials put them, and those tagged 2 moved as one body. The undoped stacks' and crystalline oxides' values were calculated beforehand in the DFT code, with the same PAW files. A threshold shift is the vacuum step of a blank, which is the same stack with a layer of HfO₂, less this stack's.", "check_against_measurements": "This method missed its check: for six elements, differences between mean shifts were 0.32 V off, where 0.25 was allowed and predicting no change gives 0.44. That supports a large change's direction, and not its size. The other quantities are unchecked. No measured shift was compared for Hg.", "limits": "There is no silicon channel, gate metal or fixed charge, and the layer was put at the interface by hand. The potentials have no explicit long-range electrostatics. PET-MAD's energies favour large dipoles more than r²SCAN's do, so it probably exaggerates differences between layers. The slab's free faces can set its gap. The melt's height is fixed by an assumed volume for each oxide, which the added thickness mostly repeats.", "note": "This is one small glass. Its step scatters from glass to glass by 0.6 to 1.2 V, depending on the layer, so only the mean of many is a prediction. A state's shares are as the DFT code divides it among the atoms, and another division would give other shares.", "zero_of_the_shifts": "The blank only adds HfO₂ to HfO₂, which should shift nothing, yet its vacuum step lies 0.26 ± 0.05 V from that of the stack with no layer, for an unknown cause. So the zero of these shifts is unsure by about that much, and those from the blank were mostly more negative than the measured ones.", "threshold_shift_of_all_cells_V": {"mean": -0.756, "standard_error": 0.068, "cells": 102, "mean_from_the_stack_with_no_layer": -0.483}, "r2SCAN": {"vacuum_step_hafnia_less_silica_eV": -1.127, "slab_gap_eV": 3.494, "highest_filled_state_shares": {"O": 0.92, "Si": 0.01, "Hf": 0.01, "La": 0.05, "Hg": 0.01}, "lowest_empty_state_shares": {"O": 0.51, "Si": 0.03, "Hf": 0.05, "La": 0.03, "Hg": 0.37}, "threshold_shift_V": -0.513, "largest_force_left_eV_per_angstrom": 0.073, "dopants": {"Hg": {"effective_coordination_number": 2.52, "oxygen_bond_angstrom": 2.115, "share_of_its_oxygens_on_Si": 0.8, "share_of_its_oxygens_on_Hf": 0.4}, "La": {"effective_coordination_number": 5.55, "oxygen_bond_angstrom": 2.426, "share_of_its_oxygens_on_Si": 0.5, "share_of_its_oxygens_on_Hf": 0.54}}, "Si_O_Si_bridges": 39, "oxygens_on_one_Si": 18, "O_O_bonds": 0}, "HSE06_on_that_structure": {"vacuum_step_hafnia_less_silica_eV": -1.236, "slab_gap_eV": 4.655}, "structure_from_the_learned_potentials": {"cell_angstrom": [10.5, 10.5, 29.0], "elements": "O O Si O Si O Si O O O O Si O Si O O Si O O O O O O Si O O O O Si O O O Si Si Si O O Si O O Si O Si O O Si Si O O Si O Si Si O Si Si O O O O O O O O O O O Si O O Si Si O O Hf Hf O O O Hf Hf O O O O Hf Hf O Hf O Hf Hf O O O O O O O Hf Hf O O O O O O O O O Hf Hf O O O Hf Hf O O Hf O Hf O O O O Hf O Hf Hf O Hf Hf O O O O O Hf O Hf O O O O O La La O O O La Hg O La O La O Hg La O O O", "tags": "0000110011101101010100000011000010000101101100111010111101000110010010101112212211121221222121112122111121111221121212222122211122211222121212211111111111111111111", "positions_angstrom": [[2.664, 7.051, 7.266], [5.564, 3.476, 7.738], [6.219, 0.589, 6.768], [2.446, 10.055, 8.678], [4.106, 4.311, 11.568], [7.179, 10.404, 12.479], [6.163, 3.412, 6.237], [1.375, 8.033, 5.234], [1.682, 1.259, 11.644], [6.636, 6.514, 9.793], [9.705, 8.396, 12.256], [8.824, 4.387, 7.055], [4.63, 5.873, 11.525], [8.105, 3.733, 14.898], [7.292, 1.156, 7.88], [0.808, 8.769, 10.179], [5.41, 6.345, 5.744], [4.075, 7.271, 9.526], [6.736, 7.254, 5.434], [8.269, 1.695, 10.4], [0.376, 8.959, 7.485], [8.032, 5.595, 7.735], [9.531, 3.603, 8.296], [0.558, 3.048, 8.318], [3.46, 4.846, 8.316], [6.916, 9.828, 6.033], [1.463, 8.798, 13.602], [7.154, 9.894, 9.861], [0.179, 8.973, 5.887], [4.008, 6.889, 5.05], [3.392, 2.081, 8.338], [5.607, 4.732, 5.42], [1.394, 2.829, 11.367], [7.649, 8.38, 6.225], [3.836, 6.4, 8.193], [9.908, 4.815, 5.915], [5.872, 1.86, 5.771], [10.376, 8.609, 13.818], [5.21, 6.528, 7.342], [9.725, 10.499, 9.142], [2.087, 3.533, 15.447], [7.77, 8.082, 7.836], [5.307, 7.007, 10.569], [9.145, 7.171, 9.833], [9.162, 8.438, 5.588], [3.307, 0.58, 7.716], [7.916, 6.821, 8.827], [10.047, 7.337, 14.817], [0.699, 6.406, 11.318], [0.934, 4.253, 5.809], [2.528, 3.966, 11.699], [4.21, 3.451, 8.602], [8.121, 0.604, 9.248], [4.934, 0.307, 11.31], [0.696, 9.726, 8.851], [6.267, 9.884, 11.238], [0.987, 2.714, 5.188], [4.616, 3.535, 10.219], [1.383, 4.032, 7.339], [1.86, 5.415, 5.176], [4.829, 0.07, 7.464], [1.152, 2.992, 9.767], [4.715, 3.887, 13.033], [2.594, 0.757, 6.26], [7.766, 3.491, 6.256], [3.563, 3.353, 16.147], [0.278, 0.039, 5.38], [2.464, 6.873, 5.646], [5.624, 8.341, 11.423], [0.528, 1.597, 7.569], [10.294, 7.658, 10.903], [1.073, 1.298, 6.039], [2.143, 8.444, 18.68], [1.669, 6.915, 16.593], [9.086, 8.652, 19.708], [2.498, 8.678, 23.53], [1.028, 8.681, 22.136], [9.676, 10.005, 14.33], [8.999, 8.689, 21.929], [2.5, 1.676, 23.529], [1.078, 10.476, 18.686], [10.293, 10.392, 20.307], [4.436, 7.218, 15.709], [1.352, 10.429, 23.95], [0.041, 3.137, 12.176], [2.499, 5.174, 23.527], [10.416, 3.427, 22.414], [4.775, 3.308, 20.217], [7.753, 5.179, 23.514], [3.797, 6.926, 23.899], [5.162, 6.928, 22.424], [3.732, 1.546, 19.797], [3.796, 10.427, 23.904], [10.125, 6.955, 20.329], [9.951, 5.213, 17.967], [6.892, 4.721, 15.495], [8.999, 1.678, 21.932], [10.124, 1.598, 18.276], [1.031, 5.176, 22.131], [5.16, 10.428, 22.426], [4.098, 5.134, 19.702], [2.382, 10.225, 16.746], [9.406, 4.71, 14.678], [2.102, 1.939, 18.688], [3.745, 8.682, 21.944], [4.713, 8.671, 18.079], [2.496, 10.443, 20.15], [0.899, 3.752, 16.563], [2.3, 4.738, 19.128], [6.274, 8.679, 22.13], [5.163, 3.427, 22.423], [0.843, 3.544, 18.558], [10.214, 3.457, 20.244], [6.277, 1.676, 22.137], [5.246, 5.31, 18.102], [10.418, 6.928, 22.412], [3.671, 8.742, 19.886], [9.05, 6.931, 23.882], [6.606, 10.426, 23.948], [7.752, 8.679, 23.515], [9.002, 5.18, 21.929], [2.984, 8.285, 16.799], [1.352, 3.428, 23.95], [9.048, 10.431, 23.892], [3.748, 1.675, 21.943], [5.006, 10.36, 20.261], [3.539, 1.18, 15.763], [7.802, 3.616, 19.458], [7.754, 1.677, 23.519], [10.414, 10.431, 22.416], [3.797, 3.424, 23.899], [6.211, 10.278, 18.474], [8.691, 1.786, 19.716], [6.277, 5.179, 22.129], [6.607, 3.432, 23.945], [1.355, 6.925, 23.945], [4.63, 6.98, 20.32], [9.047, 3.43, 23.885], [0.254, 5.76, 15.979], [3.748, 5.174, 21.943], [8.893, 5.361, 19.693], [1.03, 1.679, 22.134], [6.608, 6.93, 23.943], [3.847, 0.261, 14.046], [8.345, 2.676, 16.104], [7.702, 10.158, 19.868], [6.433, 6.988, 17.018], [9.291, 1.163, 12.346], [5.533, 1.607, 15.55], [7.844, 7.006, 19.083], [7.387, 1.371, 18.146], [5.714, 1.663, 13.248], [4.405, 5.512, 14.471], [1.937, 2.061, 14.814], [2.837, 9.883, 12.135], [4.68, 1.179, 18.045], [6.122, 3.17, 17.254], [7.845, 2.81, 13.568], [10.342, 5.306, 12.82], [8.877, 0.357, 16.364], [1.795, 4.934, 14.664], [10.007, 9.312, 18.014], [7.178, 9.28, 17.055]]}, "structure_after_r2SCAN": {"cell_angstrom": [10.5, 10.5, 29.0], "elements": "O O Si O Si O Si O O O O Si O Si O O Si O O O O O O Si O O O O Si O O O Si Si Si O O Si O O Si O Si O O Si Si O O Si O Si Si O Si Si O O O O O O O O O O O Si O O Si Si O O Hf Hf O O O Hf Hf O O O O Hf Hf O Hf O Hf Hf O O O O O O O Hf Hf O O O O O O O O O Hf Hf O O O Hf Hf O O Hf O Hf O O O O Hf O Hf Hf O Hf Hf O O O O O Hf O Hf O O O O O La La O O O La Hg O La O La O Hg La O O O", "tags": "0000110011101101010100000011000010000101101100111010111101000110010010101112212211121221222121112122111121111221121212222122211122211222121212211111111111111111111", "positions_angstrom": [[2.664, 7.051, 7.266], [5.564, 3.476, 7.738], [6.219, 0.589, 6.768], [2.446, 10.055, 8.678], [4.177, 4.219, 11.52], [7.315, 10.203, 12.398], [6.163, 3.412, 6.237], [1.375, 8.033, 5.234], [1.81, 1.044, 11.404], [6.652, 6.475, 9.777], [9.842, 8.165, 12.173], [8.824, 4.387, 7.055], [4.619, 5.803, 11.466], [8.354, 3.554, 14.685], [7.292, 1.156, 7.88], [0.862, 8.68, 10.115], [5.41, 6.345, 5.744], [4.087, 7.274, 9.521], [6.736, 7.254, 5.434], [8.19, 1.634, 10.398], [0.376, 8.959, 7.485], [8.032, 5.595, 7.735], [9.531, 3.603, 8.296], [0.558, 3.048, 8.318], [3.46, 4.846, 8.316], [6.916, 9.828, 6.033], [1.675, 8.545, 13.422], [7.253, 9.77, 9.777], [0.179, 8.973, 5.887], [4.008, 6.889, 5.05], [3.392, 2.081, 8.338], [5.607, 4.732, 5.42], [1.52, 2.628, 11.307], [7.649, 8.38, 6.225], [3.836, 6.4, 8.193], [9.908, 4.815, 5.915], [5.872, 1.86, 5.771], [10.592, 8.394, 13.674], [5.21, 6.528, 7.342], [9.786, 10.517, 9.214], [2.364, 3.33, 15.159], [7.77, 8.082, 7.836], [5.319, 6.944, 10.545], [9.186, 7.106, 9.77], [9.162, 8.438, 5.588], [3.307, 0.58, 7.716], [7.924, 6.81, 8.81], [10.26, 7.155, 14.688], [0.813, 6.222, 11.059], [0.934, 4.253, 5.809], [2.637, 3.769, 11.664], [4.21, 3.451, 8.602], [8.127, 0.569, 9.222], [5.101, 0.247, 11.14], [0.731, 9.708, 8.854], [6.38, 9.76, 11.157], [0.987, 2.714, 5.188], [4.707, 3.484, 10.173], [1.383, 4.032, 7.339], [1.86, 5.415, 5.176], [4.829, 0.07, 7.464], [1.159, 2.981, 9.76], [4.877, 3.788, 12.924], [2.594, 0.757, 6.26], [7.766, 3.491, 6.256], [3.801, 3.167, 15.937], [0.278, 0.039, 5.38], [2.464, 6.873, 5.646], [5.648, 8.268, 11.405], [0.528, 1.597, 7.569], [10.399, 7.506, 10.784], [1.073, 1.298, 6.039], [2.345, 8.218, 18.369], [1.986, 6.635, 16.334], [9.315, 8.404, 19.368], [2.714, 8.422, 23.201], [1.243, 8.425, 21.807], [9.934, 9.828, 14.127], [9.214, 8.434, 21.6], [2.716, 1.42, 23.2], [1.309, 10.24, 18.359], [10.51, 10.138, 19.985], [4.682, 7.106, 15.41], [1.568, 10.174, 23.621], [0.21, 2.868, 12.201], [2.715, 4.918, 23.198], [10.631, 3.172, 22.085], [5.0, 3.06, 19.867], [7.968, 4.924, 23.185], [4.013, 6.671, 23.57], [5.378, 6.673, 22.095], [3.945, 1.305, 19.469], [4.011, 10.172, 23.576], [10.352, 6.706, 20.009], [10.224, 4.961, 17.665], [7.155, 4.563, 15.256], [9.214, 1.423, 21.603], [10.34, 1.356, 17.964], [1.246, 4.921, 21.802], [5.375, 10.173, 22.097], [4.318, 4.894, 19.376], [2.576, 10.04, 16.472], [9.655, 4.522, 14.424], [2.325, 1.693, 18.367], [3.96, 8.427, 21.614], [4.914, 8.456, 17.762], [2.717, 10.206, 19.827], [1.136, 3.477, 16.239], [2.524, 4.477, 18.815], [6.49, 8.424, 21.801], [5.379, 3.172, 22.094], [1.073, 3.291, 18.228], [10.444, 3.199, 19.922], [6.492, 1.421, 21.808], [5.472, 5.112, 17.793], [10.633, 6.673, 22.083], [3.881, 8.496, 19.564], [9.265, 6.676, 23.553], [6.822, 10.171, 23.619], [7.967, 8.424, 23.186], [9.218, 4.925, 21.6], [3.197, 8.1, 16.485], [1.568, 3.173, 23.621], [9.263, 10.176, 23.563], [3.964, 1.42, 21.614], [5.217, 10.123, 19.942], [3.819, 0.988, 15.551], [8.034, 3.389, 19.164], [7.969, 1.422, 23.19], [10.63, 10.176, 22.088], [4.012, 3.168, 23.57], [6.422, 10.03, 18.17], [8.93, 1.558, 19.414], [6.492, 4.924, 21.8], [6.823, 3.176, 23.616], [1.57, 6.67, 23.616], [4.844, 6.737, 19.998], [9.262, 3.174, 23.556], [0.531, 5.533, 15.728], [3.964, 4.919, 21.614], [9.14, 5.126, 19.368], [1.246, 1.424, 21.805], [6.824, 6.675, 23.614], [4.135, -0.004, 13.88], [8.595, 2.53, 15.915], [7.902, 9.847, 19.549], [6.695, 6.772, 16.654], [9.483, 0.901, 12.139], [5.797, 1.459, 15.292], [8.102, 6.752, 18.716], [7.587, 1.139, 17.907], [5.934, 1.597, 13.02], [4.596, 5.384, 14.305], [2.293, 1.876, 14.474], [3.064, 9.707, 12.01], [4.878, 0.924, 17.708], [6.369, 2.986, 17.019], [8.071, 2.605, 13.383], [10.504, 5.105, 12.558], [9.057, 0.18, 16.102], [2.056, 4.738, 14.398], [10.22, 9.087, 17.683], [7.383, 9.071, 16.729]]}, "run_times": ["melt and quench of 2 cells with the learned potential PET-MAD, 64 runs (163 atoms): 2,840 to 6,545 s each on 4 vCPUs (AMD EPYC, Intel Xeon).", "r²SCAN relaxation, 112 runs (163 atoms): 130 to 1,193 s each on 16 vCPUs (AMD EPYC, Intel Xeon).", "HSE06 single point, 4 runs (163 atoms): 837 to 1,008 s each on 16 vCPUs (Intel Xeon)."]}